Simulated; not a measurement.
{"formula": "Hg3HfSe2Cl6", "space_group": "P-3m1", "property": "spin–orbit splittings at the band edges", "method": {"name": "r²SCAN with spin–orbit coupling", "program": "dft", "known_error": "In our tests on 11 semiconductors with no atom heavier than tellurium, r²SCAN's split-off energies were typically 5% under the measured ones (in Carrier and Wei, arXiv:cond-mat/0403409), while its gaps are usually too narrow, and its spin splittings have had only one test against measurement (Sakano et al., arXiv:1205.3005)."}, "notes": ["The bands, and so the gap, were made self-consistent with spin–orbit coupling, with no atom moved.", "The crystal has an inversion, which with time reversal keeps every level twofold, so no band's spins are split.", "The remaining notes are on the crystal's structure and ground state.", "The gap of a halide in r²SCAN+rVV10 is typically 25 to 35% too narrow, by our tests."], "structure": {"cell": {"a": 7.589, "c": 6.83}, "sites": [["Hg", "3e", 0.5, 0, 0], ["Hf", "1b", 0, 0, 0.5], ["Se", "2d", "1/3", "2/3", 0.183], ["Cl", "6i", 0.154, 0.846, 0.7023]], "relaxed_in": "r²SCAN+rVV10", "starting_structure": "a calculated one from the Alexandria database"}, "values": {"r²SCAN_gap_without_the_coupling_eV": 3.35, "r²SCAN_gap_with_the_coupling_eV": 3.32, "valence_top_at": "H", "conduction_bottom_at": "L", "valence_spin_splitting_meV": 0, "valence_spin_splitting_coefficient_α_eV_Å": 0, "conduction_spin_splitting_meV": 0, "conduction_spin_splitting_coefficient_α_eV_Å": 0}, "ground_state": {"method": "r²SCAN+rVV10", "program": "dft", "energy_above_hull_meV_per_atom": 11, "magnetic_order": "none"}, "notes_on_the_results": {"notes": ["Without the coupling, neither edge is a threefold level that lies clear of the other bands, so no split-off energy is given.", "The remaining notes are on the crystal's structure and ground state.", "The crystal lies 11 meV per atom above another structure of this formula, a measured one (COD 1534926) in space group P2_1/c."]}, "run_times": {"this_property": ["r²SCAN single point, 2 runs (12 atoms): 18 s (36 k-points) and 20 s (150 k-points) on 4 vCPUs (Intel Xeon).", "r²SCAN single point with band energies, 3 runs (12 atoms, 36 k-points): from 21 s (bands at 11 k-points) to 33 s (bands at 33 k-points) on 4 vCPUs (Intel Xeon), summing to 81 s.", "r²SCAN+SOC single point with band energies (12 atoms, 36 k-points, with a search for the band edges over many further k-points): 18 s on 16 vCPUs (Intel Xeon).", "Together these used 13 vCPU-minutes."]}}